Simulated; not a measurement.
{"formula": "AlGeO3", "space_group": "P-31m", "property": "Seebeck coefficient against doping and temperature", "of": {"carriers": "holes"}, "method": {"name": "Boltzmann equation at a constant relaxation time, on r²SCAN's bands with spin–orbit coupling", "program": "The DFT code and BoltzTraP2 26.3.1"}, "notes": ["BoltzTraP2 interpolated the bands from 129 k-points that symmetry leaves distinct, and misses further points near the edges by about 1 meV.", "Each mass is that of one parabolic band with as many holes and the same conductivity or Seebeck coefficient.", "The values without an axis are for grains of all orientations side by side.", "While one sign of carrier conducts, the coefficient depends on how the relaxation time changes with energy, and not on its length. The second set of values has scattering in proportion to the density of states, which in doped crystals missed measurements by more, nearly always falling short, and sometimes had the wrong sign.", "Doping only moves the Fermi level in the static crystal's bands, which is crude at 10²¹ per cm³. Phonon drag and polarons are left out, and whether the crystal can be so doped or so heated isn't calculated.", "The remaining notes are on the crystal's structure and ground state.", "The gap in r²SCAN is typically 20 to 30% too narrow, by our tests."], "caution": "Some of these results are doubtful; see the notes after them.", "values": {"net_doping_per_cm3": [1e+18, 1e+19, 1e+20, 1e+21], "seebeck_coefficient_microvolt_per_K": {"300 K": [495, 300, 129, 63], "600 K": [610, 413, 229, 117], "900 K": [696, 498, 308, 156]}, "seebeck_coefficient_with_scattering_by_density_of_states_microvolt_per_K": {"300 K": [435, 242, 78, -20], "600 K": [528, 331, 145, 14], "900 K": [594, 396, 204, 57]}, "seebeck_coefficient_by_axis_microvolt_per_K": {"a": {"300 K": [494, 299, 127, 58], "600 K": [604, 407, 222, 107], "900 K": [684, 487, 296, 144]}, "c": {"300 K": [496, 301, 130, 65], "600 K": [612, 415, 232, 121], "900 K": [699, 502, 311, 160]}}, "conductivity_over_relaxation_time_1e18_per_ohm_m_s": {"300 K": [0.036, 0.36, 3.3, 22], "600 K": [0.03, 0.3, 2.8, 21], "900 K": [0.024, 0.24, 2.3, 19]}, "conductivity_over_relaxation_time_by_axis_1e18_per_ohm_m_s": {"a": {"300 K": [0.014, 0.14, 1.3, 8.3], "600 K": [0.012, 0.12, 1.1, 7.6], "900 K": [0.0092, 0.092, 0.88, 6.7]}, "c": {"300 K": [0.079, 0.78, 7.3, 50], "600 K": [0.066, 0.66, 6.3, 47], "900 K": [0.055, 0.55, 5.3, 44]}}, "fermi_level_below_the_valence_band_top_eV": {"300 K": [-0.08, -0.02, 0.06, 0.24], "600 K": [-0.23, -0.11, 0.02, 0.21], "900 K": [-0.42, -0.24, -0.05, 0.18]}, "conductivity_mass_in_electron_masses": {"300 K": [0.78, 0.79, 0.85, 1.3], "600 K": [0.94, 0.94, 1.0, 1.4], "900 K": [1.2, 1.2, 1.2, 1.5]}, "seebeck_mass_in_electron_masses": {"300 K": [1.0, 1.0, 1.1, 2.1], "600 K": [1.2, 1.2, 1.3, 2.2], "900 K": [1.6, 1.6, 1.7, 2.2]}, "highest_power_factor_over_relaxation_time_1e10_W_per_m_K2_s": {"300 K": 8.8, "600 K": 29, "900 K": 47}, "doping_at_that_power_factor_per_cm3": {"300 K": 1e+21, "600 K": 1e+21, "900 K": 1e+21}, "seebeck_coefficient_at_that_power_factor_microvolt_per_K": {"300 K": 63, "600 K": 117, "900 K": 156}, "with_a_coefficient_of_at_least_100_microvolt_per_K": {"highest_power_factor_over_relaxation_time_1e10_W_per_m_K2_s": {"300 K": 5.5}, "doping_at_that_power_factor_per_cm3": {"300 K": 1e+20}, "seebeck_coefficient_at_that_power_factor_microvolt_per_K": {"300 K": 129}}, "gap_of_these_bands_eV": 4.11}, "structure": {"cell": {"a": 4.822, "c": 5.785}, "sites": [["Al", "2c", "1/3", "2/3", 0], ["Ge", "2e", 0, 0, 0.2916], ["O", "6k", 0.3446, 0, 0.1798]], "relaxed_in": "r²SCAN", "starting_structure": "a calculated one from the Open Quantum Materials Database"}, "ground_state": {"method": "r²SCAN", "program": "dft", "energy_above_hull_meV_per_atom": 19, "magnetic_order": "none"}, "notes_on_the_results": {"notes": ["The bands have a gap of 4.11 eV, against a gap of 4.10 eV without spin–orbit coupling.", "Within 0.3 eV of their top, the valence bands have maxima at A (one valley) and at a point near k = (0.67, −0.33, 0.26) (2 valleys, 0.27 eV lower). Here k is in the reciprocal axes of the conventional cell. Valleys with a barrier of under 15 meV between them count as one.", "The highest power factor is sought among the dopings of 10¹⁷ to 10²¹ per cm³ that give the coefficient the carriers' own sign, and leave the Fermi level within 0.5 eV of the gap. At 300, 600 and 900 K it is still rising at one of those limits. At 300 K its coefficient is under 100 μV/K in size, so the carriers' own conduction of heat would leave a poor thermoelectric."], "on_the_method": {"known_error": "In our only tests with gaps over 1 eV in r²SCAN, on three oxides and TiCoSb, whose gaps reach 2.2 eV, it fell short of all 14 measured coefficients, typically by a third."}}, "run_times": {"this_property": ["r²SCAN+SOC single point with band energies, 3 runs (10 atoms, 81 k-points): from 14 s (bands at 15 k-points) to 25 s (bands at 87 k-points) on 4 vCPUs (Intel Xeon 6975P-C), summing to 54 s.", "BoltzTraP2, band interpolation and Boltzmann transport (10 atoms, 6 bands, 129 irreducible k-points): 8 s on 4 vCPUs (AMD EPYC).", "BoltzTraP2, band interpolation and search for valleys (10 atoms, 6 bands, 129 irreducible k-points): 3 s on 4 vCPUs (AMD EPYC).", "Together these used 4.3 vCPU-minutes."]}}